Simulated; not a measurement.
{"formula": "CrPd4PtP", "space_group": "P4/mmm", "property": "plasma frequency and Fermi velocity", "method": {"name": "r²SCAN", "program": "The DFT code and BoltzTraP2 26.3.1", "known_error": "In our tests on 28 metals, its plasma frequencies missed the measured ones by 13% in the median and were mostly too high, most of all in the magnets Fe and FeSn, at 1.7 and 2.6 times the measured."}, "notes": ["BoltzTraP2 interpolated the bands from 1183 irreducible k-points. The sums over the Fermi surface are at 300 K, without spin–orbit coupling. The plasma frequency is Drude's, unscreened. All electrons are taken to have one mean free path λ, which isn't calculated. Correlations that make electrons heavier are left out.", "These are the figures of the magnetic order that is given, and can change much with that order.", "The remaining notes are on the crystal's structure and ground state.", "r²SCAN puts the magnetic metals Cr, Fe and Co too low in energy beside many of their compounds, so one that has been made can seem unstable, most of all where that element is among its competing phases.", "r²SCAN can give a metal moments that are too large, or that the real one lacks, and can choose the wrong order."], "structure": {"cell": {"a": 3.889, "c": 6.898}, "sites": [["Cr", "1a", 0, 0, 0], ["Pd", "4i", 0, 0.5, 0.2947], ["Pt", "1c", 0.5, 0.5, 0], ["P", "1d", 0.5, 0.5, 0.5]], "relaxed_in": "r²SCAN", "starting_structure": "a calculated one from the Open Quantum Materials Database"}, "values": {"plasma_frequency_eV": 4.1, "rms_fermi_velocity_1e5_m_per_s": 4.96, "resistivity_times_mean_free_path_1e-16_ohm_m2": 16.1, "lowest_plasma_frequency_eV": 3.87, "highest_plasma_frequency_eV": 4.21, "resistivity_times_mean_free_path_along_best_axis_1e-16_ohm_m2": 15.0, "resistivity_times_mean_free_path_along_worst_axis_1e-16_ohm_m2": 18.9, "spin_polarisation_of_current_percent": 18}, "ground_state": {"method": "r²SCAN", "program": "dft", "energy_above_hull_meV_per_atom": 31, "magnetic_order": "ferromagnetic"}, "notes_on_the_results": {"notes": ["The plasma frequency is 4.21 eV in the ab plane and 3.87 along c, with a root mean square of 4.10.", "The resistivity times λ is 15.0 × 10⁻¹⁶ Ω m² in the ab plane and 18.9 along c, with a harmonic mean of 16.1.", "The mean plasma frequency is 3.15 eV for the majority spin and 2.62 eV for the minority spin, which add in squares. In these sums the two spins have 0.31 and 0.08 states per eV and atom, with root-mean-square velocities of 4.28 and 6.98 × 10⁵ m/s. With one relaxation time, the current's spin polarisation is 18%, in favour of the majority spin."]}, "run_times": {"this_property": ["r²SCAN single point with band energies, 8 runs (7 atoms, 1,024 k-points, spin-polarised): from 11 s (bands at 84 k-points) to 27 s (bands at 320 k-points) on 16 vCPUs (AMD EPYC), summing to 2.5 min.", "BoltzTraP2, band interpolation and Boltzmann transport, 4 runs (7 atoms, 13 bands): from 13 s (84 irreducible k-points) to 21 s (1,183 irreducible k-points) on 4 vCPUs (Intel Xeon), summing to 61 s.", "Together these used 43 vCPU-minutes."]}}